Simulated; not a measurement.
{"material": "amorphous SiO₂/largely crystalline HfO₂ with an oxide layer of 75% Ti and 25% Sr", "family": "dipole layers between amorphous silica and largely crystalline hafnia", "design": {"dopant": "Ti", "codopant": "Sr", "share": 25}, "added_cations_1e14_per_cm2": {"Sr": 1.81, "Ti": 5.44}, "method": "Learned potentials made this structure. NEP89 quenched the two films, and PET-MAD relaxed them, and then, with every mass set to 25 u, melted the middle of the stack at 5000 K, held it at 3200 K for 4.5 ps, cooled it to 1400 K in 9 ps and then to 100 K, and relaxed it. r²SCAN at 500 eV (PAW, Γ point, dipole correction) then relaxed it for up to 12 steps, towards 0.12 eV/Å. Atoms tagged 0 stayed where the potentials put them, and those tagged 2 moved as one body. The undoped stacks' and crystalline oxides' values were calculated beforehand in the DFT code, with the same PAW files. A threshold shift is the vacuum step of a blank, which is the same stack with a layer of HfO₂, less this stack's.", "check_against_measurements": "This method missed its check: for six elements, differences between mean shifts were 0.32 V off, where 0.25 was allowed and predicting no change gives 0.44. That supports a large change's direction, and not its size. The other quantities are unchecked. Measured with Sr alone, in other stacks: the most negative of five caps of unknown dose (Kirsch et al., Applied Physics Letters, 2008), whose shifts were 0.25 to 0.6 V in size (Sivasubramani et al., VLSI Symposium 2007). Measured with Ti alone, in other stacks: about +0.25 V for 1 nm of its oxide (Maeng et al., Applied Physics Letters 96, 082905, 2010).", "limits": "There is no silicon channel, gate metal or fixed charge, and the layer was put at the interface by hand. The potentials have no explicit long-range electrostatics. PET-MAD's energies favour large dipoles more than r²SCAN's do, so it probably exaggerates differences between layers. The slab's free faces can set its gap. The melt's height is fixed by an assumed volume for each oxide, which the added thickness mostly repeats.", "note": "This is one small glass. Its step scatters from glass to glass by 0.6 to 1.2 V, depending on the layer, so only the mean of many is a prediction. A state's shares are as the DFT code divides it among the atoms, and another division would give other shares.", "zero_of_the_shifts": "The blank only adds HfO₂ to HfO₂, which should shift nothing, yet its vacuum step lies 0.26 ± 0.05 V from that of the stack with no layer, for an unknown cause. So the zero of these shifts is unsure by about that much, and those from the blank were mostly more negative than the measured ones.", "threshold_shift_of_all_cells_V": {"mean": -0.443, "standard_error": 0.079, "cells": 128, "mean_from_the_stack_with_no_layer": -0.178}, "r2SCAN": {"vacuum_step_hafnia_less_silica_eV": -1.346, "slab_gap_eV": 2.842, "highest_filled_state_shares": {"O": 0.94, "Si": 0.04, "Hf": 0.01, "Sr": 0.01, "Ti": 0.01}, "lowest_empty_state_shares": {"O": 0.2, "Si": 0.0, "Hf": 0.03, "Sr": 0.0, "Ti": 0.77}, "threshold_shift_V": 0.572, "largest_force_left_eV_per_angstrom": 0.053, "dopants": {"Sr": {"effective_coordination_number": 5.07, "oxygen_bond_angstrom": 2.525, "share_of_its_oxygens_on_Si": 0.45, "share_of_its_oxygens_on_Hf": 0.45}, "Ti": {"effective_coordination_number": 4.4, "oxygen_bond_angstrom": 1.883, "share_of_its_oxygens_on_Si": 0.09, "share_of_its_oxygens_on_Hf": 0.68}}, "Si_O_Si_bridges": 43, "oxygens_on_one_Si": 10, "O_O_bonds": 0}, "structure_from_the_learned_potentials": {"cell_angstrom": [10.5, 10.5, 29.0], "elements": "O O O O O O Si O O O O Si O Si O O O O O O Si Si O O O Si O O Si Si O O Si O O O Si Si O O O Si O Si O Si O O O O O Si Si Si O O Si Si O Si O Si O Si O O O Si O O O Si O O O Hf O O O Hf Hf Hf O O O Hf Hf O O O O O O O O O O O Hf O O Hf O Hf O Hf O O Hf Hf O O Hf O O Hf Hf Hf O O O O O Hf Hf Hf O O O O O O Hf O O O Hf Hf O O Hf Hf O O O O O O O Sr Ti Sr O O Ti Ti O Ti Ti O O O O Ti O O", "tags": "1000110101101101010001000110101111010011010010111001100011011011001000101211222212112122121222211111122121122121211221122221211112122112111222121111111111111111111111", "positions_angstrom": [[10.262, 3.109, 11.409], [0.661, 9.747, 8.197], [6.392, 0.08, 5.932], [7.056, 6.276, 7.822], [6.805, 2.567, 11.635], [7.283, 4.923, 12.339], [3.548, 4.322, 8.443], [0.482, 1.03, 12.858], [1.014, 5.761, 5.574], [0.717, 0.74, 10.296], [3.512, 7.011, 11.557], [2.032, 4.522, 5.873], [2.165, 8.916, 10.396], [6.388, 9.488, 9.957], [0.21, 8.219, 6.079], [8.542, 2.064, 9.459], [8.786, 9.761, 6.921], [3.756, 5.53, 9.487], [6.623, 9.384, 8.346], [3.448, 2.837, 9.091], [7.683, 5.137, 8.752], [3.498, 8.629, 11.343], [4.848, 4.446, 7.474], [6.923, 8.059, 5.996], [3.56, 4.6, 5.221], [10.283, 6.262, 9.596], [4.807, 4.456, 11.562], [0.083, 6.417, 7.985], [1.604, 10.121, 9.472], [8.781, 2.547, 7.946], [7.782, 8.987, 10.652], [0.098, 5.511, 13.008], [9.423, 8.914, 16.129], [3.07, 9.318, 12.76], [0.452, 0.403, 5.818], [1.806, 3.632, 12.774], [10.4, 6.648, 6.375], [6.131, 1.59, 6.499], [0.784, 5.295, 10.488], [6.001, 6.983, 13.574], [1.228, 3.154, 5.424], [0.633, 4.445, 11.922], [7.602, 1.926, 7.058], [0.953, 1.858, 6.385], [10.123, 7.738, 10.247], [5.069, 4.354, 5.867], [8.777, 5.699, 9.784], [4.928, 9.059, 10.599], [6.664, 4.276, 9.692], [2.431, 1.623, 6.994], [10.278, 2.245, 7.439], [10.335, 1.485, 11.435], [7.603, 1.553, 10.672], [3.51, 1.493, 8.186], [5.62, 2.829, 5.547], [5.017, 1.381, 7.652], [6.872, 6.513, 12.374], [6.385, 4.088, 11.311], [8.871, 6.285, 5.889], [4.49, 5.922, 10.884], [10.059, 9.109, 12.375], [7.275, 6.494, 6.23], [5.997, 6.612, 10.911], [9.082, 8.28, 11.379], [2.263, 4.556, 7.485], [8.531, 4.134, 7.814], [6.432, 0.584, 10.218], [10.399, 9.663, 6.751], [6.222, 5.468, 5.475], [3.064, 0.186, 8.996], [8.339, 7.211, 12.313], [7.186, 9.444, 6.811], [10.408, 2.574, 15.286], [4.093, 10.288, 23.767], [4.012, 6.739, 19.964], [9.358, 7.954, 19.595], [9.329, 2.641, 21.765], [7.589, 7.847, 23.721], [7.595, 10.29, 23.77], [5.84, 3.888, 23.349], [6.008, 2.791, 19.699], [7.592, 1.23, 22.244], [8.781, 0.949, 11.637], [7.604, 1.494, 20.081], [4.091, 2.595, 23.716], [0.674, 0.112, 18.485], [4.095, 6.475, 22.243], [9.342, 0.111, 21.956], [7.469, 4.64, 17.014], [4.09, 5.038, 23.775], [2.39, 9.566, 18.109], [2.335, 2.634, 21.764], [0.596, 5.034, 23.779], [9.337, 7.888, 21.764], [5.844, 0.112, 21.952], [7.741, 4.011, 19.663], [5.311, 4.475, 18.869], [9.379, 1.072, 18.257], [2.2, 2.827, 19.675], [7.835, 1.905, 16.246], [9.865, 3.713, 17.792], [5.845, 9.14, 23.342], [5.838, 2.638, 21.761], [1.379, 2.228, 14.151], [7.59, 5.039, 23.779], [9.37, 2.703, 19.591], [5.84, 1.598, 18.147], [0.586, 2.592, 23.72], [9.339, 3.889, 23.354], [5.946, 8.266, 19.563], [5.844, 5.359, 21.959], [4.072, 1.801, 20.028], [7.592, 6.478, 22.249], [4.138, 0.58, 16.329], [3.904, 5.881, 16.432], [2.346, 9.137, 23.342], [0.596, 6.472, 22.247], [7.442, 0.368, 17.871], [5.739, 9.574, 17.963], [2.351, 7.884, 21.757], [7.585, 2.596, 23.722], [4.099, 7.845, 23.715], [9.344, 5.362, 21.967], [2.401, 8.202, 19.655], [4.092, 1.226, 22.242], [0.6, 5.402, 18.364], [10.094, 8.904, 17.629], [7.814, 9.277, 19.314], [9.041, 4.779, 15.017], [0.601, 7.843, 23.714], [7.553, 6.854, 20.163], [2.344, 5.356, 21.957], [9.343, 9.141, 23.347], [0.592, 1.459, 20.135], [0.562, 9.262, 19.953], [0.594, 10.284, 23.773], [1.092, 9.398, 13.637], [4.069, 0.325, 18.277], [0.5, 3.996, 19.911], [2.34, 0.108, 21.953], [0.591, 1.224, 22.246], [2.342, 3.888, 23.349], [0.664, 6.714, 20.037], [5.845, 7.887, 21.757], [7.939, 9.602, 16.304], [5.69, 10.07, 14.31], [9.146, 7.474, 15.446], [2.295, 0.494, 14.509], [2.178, 1.558, 18.155], [6.168, 7.684, 15.723], [4.082, 5.692, 18.312], [7.917, 0.55, 14.202], [3.661, 8.415, 15.652], [2.623, 4.487, 18.588], [10.233, 6.061, 14.774], [2.52, 7.028, 16.092], [5.943, 6.823, 18.117], [7.375, 5.493, 18.5], [8.89, 3.391, 16.232], [1.327, 7.637, 14.595], [2.227, 6.973, 17.984], [9.209, 6.325, 18.337], [0.914, 5.669, 16.22], [4.036, 10.076, 14.857], [10.246, 9.898, 15.133], [4.146, 9.335, 19.898]]}, "structure_after_r2SCAN": {"cell_angstrom": [10.5, 10.5, 29.0], "elements": "O O O O O O Si O O O O Si O Si O O O O O O Si Si O O O Si O O Si Si O O Si O O O Si Si O O O Si O Si O Si O O O O O Si Si Si O O Si Si O Si O Si O Si O O O Si O O O Si O O O Hf O O O Hf Hf Hf O O O Hf Hf O O O O O O O O O O O Hf O O Hf O Hf O Hf O O Hf Hf O O Hf O O Hf Hf Hf O O O O O Hf Hf Hf O O O O O O Hf O O O Hf Hf O O Hf Hf O O O O O O O Sr Ti Sr O O Ti Ti O Ti Ti O O O O Ti O O", "tags": "1000110101101101010001000110101111010011010010111001100011011011001000101211222212112122121222211111122121122121211221122221211112122112111222121111111111111111111111", "positions_angstrom": [[10.294, 3.216, 11.335], [0.661, 9.747, 8.197], [6.392, 0.08, 5.932], [7.056, 6.276, 7.822], [6.816, 2.57, 11.648], [7.361, 4.934, 12.277], [3.548, 4.322, 8.443], [0.601, 1.172, 12.745], [1.014, 5.761, 5.574], [0.723, 0.818, 10.209], [3.559, 7.052, 11.534], [2.032, 4.522, 5.873], [2.15, 8.966, 10.44], [6.423, 9.506, 9.944], [0.21, 8.219, 6.079], [8.557, 2.074, 9.457], [8.786, 9.761, 6.921], [3.777, 5.517, 9.501], [6.623, 9.384, 8.346], [3.448, 2.837, 9.091], [7.683, 5.137, 8.752], [3.555, 8.664, 11.288], [4.848, 4.446, 7.474], [6.923, 8.059, 5.996], [3.56, 4.6, 5.221], [10.272, 6.293, 9.569], [4.85, 4.49, 11.592], [0.083, 6.417, 7.985], [1.599, 10.144, 9.461], [8.781, 2.547, 7.946], [7.814, 9.026, 10.646], [0.288, 5.668, 12.83], [9.632, 9.166, 15.936], [3.246, 9.441, 12.678], [0.452, 0.403, 5.818], [1.951, 3.734, 12.539], [10.4, 6.648, 6.375], [6.131, 1.59, 6.499], [0.85, 5.332, 10.334], [6.026, 6.954, 13.502], [1.228, 3.154, 5.424], [0.736, 4.534, 11.777], [7.602, 1.926, 7.058], [0.953, 1.858, 6.385], [10.129, 7.766, 10.223], [5.069, 4.354, 5.867], [8.774, 5.718, 9.782], [4.955, 9.056, 10.51], [6.667, 4.257, 9.679], [2.431, 1.623, 6.994], [10.278, 2.245, 7.439], [10.381, 1.594, 11.356], [7.622, 1.572, 10.669], [3.51, 1.493, 8.186], [5.62, 2.829, 5.547], [5.017, 1.381, 7.652], [6.935, 6.518, 12.32], [6.411, 4.094, 11.3], [8.871, 6.285, 5.889], [4.53, 5.941, 10.879], [10.101, 9.204, 12.319], [7.275, 6.494, 6.23], [6.046, 6.614, 10.864], [9.121, 8.335, 11.368], [2.263, 4.556, 7.485], [8.531, 4.134, 7.814], [6.456, 0.599, 10.222], [10.399, 9.663, 6.751], [6.222, 5.468, 5.475], [3.064, 0.186, 8.996], [8.391, 7.248, 12.299], [7.186, 9.444, 6.811], [10.592, 2.793, 15.079], [4.343, 10.64, 23.478], [4.256, 7.066, 19.68], [9.6, 8.268, 19.318], [9.579, 2.994, 21.476], [7.839, 8.2, 23.432], [7.845, 10.643, 23.48], [6.09, 4.241, 23.06], [6.237, 3.104, 19.413], [7.842, 1.583, 21.955], [8.844, 1.029, 11.615], [7.84, 1.801, 19.779], [4.34, 2.947, 23.427], [0.914, 0.418, 18.207], [4.345, 6.828, 21.954], [9.592, 0.464, 21.666], [7.684, 4.921, 16.758], [4.34, 5.391, 23.486], [2.618, 9.868, 17.816], [2.585, 2.987, 21.475], [0.845, 5.387, 23.49], [9.587, 8.241, 21.474], [6.094, 0.464, 21.663], [7.983, 4.305, 19.384], [5.556, 4.795, 18.626], [9.626, 1.369, 17.988], [2.453, 3.129, 19.382], [8.016, 2.186, 16.042], [10.099, 4.007, 17.524], [6.095, 9.492, 23.052], [6.088, 2.991, 21.472], [1.573, 2.4, 13.979], [7.84, 5.392, 23.49], [9.618, 3.01, 19.31], [6.051, 1.91, 17.869], [0.835, 2.945, 23.43], [9.589, 4.242, 23.064], [6.176, 8.572, 19.282], [6.094, 5.712, 21.67], [4.31, 2.117, 19.753], [7.842, 6.831, 21.96], [4.389, 0.817, 16.019], [4.135, 6.097, 16.172], [2.596, 9.489, 23.053], [0.846, 6.825, 21.958], [7.667, 0.682, 17.652], [5.983, 9.875, 17.691], [2.601, 8.236, 21.468], [7.835, 2.949, 23.433], [4.349, 8.198, 23.426], [9.593, 5.715, 21.678], [2.635, 8.521, 19.359], [4.342, 1.578, 21.952], [0.831, 5.695, 18.109], [10.306, 9.157, 17.428], [8.043, 9.583, 19.073], [9.226, 5.035, 14.782], [0.85, 8.196, 23.424], [7.788, 7.168, 19.881], [2.594, 5.709, 21.668], [9.593, 9.494, 23.058], [0.852, 1.781, 19.842], [0.816, 9.593, 19.69], [0.843, 10.636, 23.483], [1.234, 9.59, 13.456], [4.306, 0.621, 17.974], [0.743, 4.306, 19.635], [2.59, 0.461, 21.664], [0.841, 1.577, 21.957], [2.591, 4.241, 23.06], [0.918, 7.045, 19.748], [6.095, 8.24, 21.468], [8.169, 9.888, 16.088], [5.895, 10.188, 14.028], [9.348, 7.729, 15.257], [2.476, 0.676, 14.304], [2.42, 1.871, 17.855], [6.402, 7.974, 15.488], [4.319, 5.99, 18.039], [8.032, 0.826, 14.044], [3.866, 8.642, 15.44], [2.867, 4.799, 18.335], [10.436, 6.308, 14.563], [2.747, 7.233, 15.805], [6.178, 7.126, 17.837], [7.605, 5.791, 18.233], [9.095, 3.659, 15.995], [1.506, 7.818, 14.354], [2.47, 7.271, 17.683], [9.447, 6.61, 18.086], [1.134, 5.891, 15.976], [4.232, 10.264, 14.581], [10.52, 10.138, 14.996], [4.38, 9.659, 19.6]]}, "run_times": ["melt and quench of 2 cells with the learned potential PET-MAD, 64 runs (166 atoms): 2,059 to 6,243 s each on 4 vCPUs (AMD EPYC, Intel Xeon).", "r²SCAN relaxation, 128 runs (166 atoms): 95 to 902 s each on 16 vCPUs (AMD EPYC, Intel Xeon).", "HSE06 single point, 4 runs (166 atoms): 474 to 616 s each on 16 vCPUs (AMD EPYC)."]}